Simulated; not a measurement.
{"formula": "SbI5F6", "space_group": "P-1", "property": "electric field gradients and quadrupole couplings", "method": {"name": "r²SCAN+rVV10", "program": "dft", "known_error": "In our tests on 74 crystals, 83 quadrupole couplings of various elements lay typically 10% from the measured ones, and within 25% four times in five, though small ones can be far off."}, "notes": ["The gradients are for atoms at rest. Vzz is the tensor's principal value of largest size. A coupling is the size of eQVzz/h, for the isotope's tabulated quadrupole moment Q (Stone, IAEA, INDC(NDS)-0833, 2021). A site's number counts its element's sites in the structure's order.", "Spin–orbit coupling is left out, which can move the gradients at and beside Sb and I. In our tests it moved some heavy elements' by next to nothing, and Bi's in Bi₂Se₃ by over half."], "caution": "Some of these results are doubtful; see the notes after them.", "values": {"sites": {"Sb1": {"Vzz_1e21_V_per_m2": -4.34, "asymmetry": 0.69, "isotope": "121Sb", "quadrupole_coupling_size_MHz": 57.0, "highest_NQR_line_MHz": 15.9}, "Sb2": {"Vzz_1e21_V_per_m2": -3.24, "asymmetry": 0.84, "isotope": "121Sb", "quadrupole_coupling_size_MHz": 42.6, "highest_NQR_line_MHz": 11.6}, "I1": {"Vzz_1e21_V_per_m2": 155, "asymmetry": 0.11, "Vzz_axis": "towards a neighbouring I", "isotope": "127I", "quadrupole_coupling_size_MHz": 2571, "highest_NQR_line_MHz": 770}, "I2": {"Vzz_1e21_V_per_m2": 101, "asymmetry": 1.0, "isotope": "127I", "quadrupole_coupling_size_MHz": 1683, "highest_NQR_line_MHz": 445}, "I3": {"Vzz_1e21_V_per_m2": 130, "asymmetry": 0.46, "Vzz_axis": "towards a neighbouring I", "isotope": "127I", "quadrupole_coupling_size_MHz": 2158, "highest_NQR_line_MHz": 623}, "I4": {"Vzz_1e21_V_per_m2": 152, "asymmetry": 0.03, "Vzz_axis": "along its bonds to F and I", "isotope": "127I", "quadrupole_coupling_size_MHz": 2535, "highest_NQR_line_MHz": 760}, "I5": {"Vzz_1e21_V_per_m2": 153, "asymmetry": 0.03, "Vzz_axis": "towards a neighbouring I", "isotope": "127I", "quadrupole_coupling_size_MHz": 2548, "highest_NQR_line_MHz": 764}, "I6": {"Vzz_1e21_V_per_m2": -112, "asymmetry": 0.93, "Vzz_axis": "at 89° to its shortest bond (to I)", "isotope": "127I", "quadrupole_coupling_size_MHz": 1855, "highest_NQR_line_MHz": 496}, "I7": {"Vzz_1e21_V_per_m2": 153, "asymmetry": 0.08, "Vzz_axis": "towards a neighbouring I", "isotope": "127I", "quadrupole_coupling_size_MHz": 2551, "highest_NQR_line_MHz": 764}, "I8": {"Vzz_1e21_V_per_m2": -94.9, "asymmetry": 0.43, "Vzz_axis": "at 90° to its shortest bond (to I)", "isotope": "127I", "quadrupole_coupling_size_MHz": 1578, "highest_NQR_line_MHz": 458}, "F1": {"Vzz_1e21_V_per_m2": 15.4, "asymmetry": 0.1}, "F2": {"Vzz_1e21_V_per_m2": 14.7, "asymmetry": 0.09}, "F3": {"Vzz_1e21_V_per_m2": 15.8, "asymmetry": 0.05}, "F4": {"Vzz_1e21_V_per_m2": 15.8, "asymmetry": 0.06}, "F5": {"Vzz_1e21_V_per_m2": 14.6, "asymmetry": 0.15}, "F6": {"Vzz_1e21_V_per_m2": 15.1, "asymmetry": 0.03}, "F7": {"Vzz_1e21_V_per_m2": 14.9, "asymmetry": 0.06}, "F8": {"Vzz_1e21_V_per_m2": 16.1, "asymmetry": 0.04}, "F9": {"Vzz_1e21_V_per_m2": 15.6, "asymmetry": 0.02}}}, "structure": {"cell": {"a": 8.025, "b": 8.223, "c": 15.298, "alpha": 97.78, "beta": 96.27, "gamma": 110.01}, "sites": [["Sb", "1a", 0, 0, 0], ["Sb", "2i", 0.4834, 0.1325, 0.3461], ["I", "1b", 0, 0, 0.5], ["I", "2i", 0.0347, 0.3135, 0.2632], ["I", "2i", 0.1516, 0.2638, 0.7616], ["I", "2i", 0.1666, 0.5377, 0.4196], ["I", "2i", 0.2446, 0.5738, 0.1644], ["I", "2i", 0.3038, 0.2851, 0.6115], ["I", "2i", 0.3387, 0.5893, 0.9107], ["I", "2i", 0.4555, 0.8281, 0.0707], ["F", "2i", 0.0146, 0.1762, 0.9293], ["F", "2i", 0.1037, 0.889, 0.9152], ["F", "2i", 0.2308, 0.1367, 0.0647], ["F", "2i", 0.2541, 0.0258, 0.2746], ["F", "2i", 0.2814, 0.7586, 0.5835], ["F", "2i", 0.3975, 0.2563, 0.4345], ["F", "2i", 0.4149, 0.9806, 0.7382], ["F", "2i", 0.4333, 0.9428, 0.4077], ["F", "2i", 0.4694, 0.6735, 0.7136]], "relaxed_in": "r²SCAN+rVV10", "starting_structure": "a measured one from the Crystallography Open Database"}, "ground_state": {"method": "r²SCAN+rVV10", "program": "dft", "energy_above_hull_meV_per_atom": 0, "magnetic_order": "none"}, "notes_on_the_results": {"notes": ["By Löwdin's projections, I1's p orbital along the axis of Vzz holds 1.01 electrons, and the two across it 1.96 each on average; I5's p orbital along the axis of Vzz holds 1.02 electrons, and the two across it 1.96 each on average; I7's p orbital along the axis of Vzz holds 1.01 electrons, and the two across it 1.95 each on average. These counts move charge from anions to cations, so they compare only between sites with like neighbours, and to about 0.03 electron. In our tests such counts followed large changes of a gradient, but not always those of about 10%.", "Where the asymmetry is near 1, Vzz's sign and axis say little.", "The remaining notes are on the crystal's structure and ground state.", "Its volume ends 7% smaller than in the measured structure from which it began. The calculation leaves out thermal and zero-point expansion.", "In our tests on crystals of molecules, so narrow a gap in r²SCAN+rVV10 was typically 25 to 40% narrower than HSE06's, which may itself be too narrow."]}, "run_times": {"this_property": ["r²SCAN+rVV10 single point with electric field gradients (36 atoms, 40 k-points): 46 s on 16 vCPUs (Intel Xeon).", "r²SCAN+rVV10 single point (36 atoms, 40 k-points): 96 s on 16 vCPUs (Intel Xeon).", "Together these used 38 vCPU-minutes."]}}